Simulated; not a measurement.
{"formula": "La3CoGa2", "space_group": "C2/c", "property": "relaxed structure and formation energy", "method": {"name": "r²SCAN", "program": "dft", "known_error": "On alloys and other crystals with few anions or none in our tests, it missed measured formation enthalpies by 0.05 eV per atom and volumes by 1.5% on average. Its competing phases and elements may have used any of our builds. Put on one zero, their energies agreed within 0.13 meV per atom in nine of ten, but about one magnetic run in fifty ended in another state."}, "notes": ["The hull is built from a list of measured and predicted phases of these elements, in the same method. Most of those were relaxed by a learned potential and then loosely by DFT, which in a few left the potential's cell as it was.", "In our tests the cohesive energies of 22 transition metals missed by 0.4 eV per atom on average, and a compound carries its elements' errors in proportion.", "The states at the Fermi level are averaged over about 0.1 eV.", "A label such as La1 counts that element's sites, in the structure's order.", "The formation energy is relative to double hcp La, ferromagnetic fcc Co (lower in r²SCAN than its usual form) and α-Ga.", "Our list of phases has no other structure of this formula, so none was compared.", "r²SCAN puts the magnetic metals Cr, Fe and Co too low in energy beside many of their compounds, so one that has been made can seem unstable, most of all where that element is among its competing phases. In our tests, the formation energies of CoSb, Co₂P, Zr₂Co, HfCo₂, FeGe, FeSi and Cr₃Si lay about 0.1 to 0.2 eV per atom above measured ones, but those of Pt's alloys with Cr or Fe (CrPt₃, FePt, FePt₃ and Fe₃Pt) lay about as far below."], "caution": "Some of these results are doubtful; see the notes after them.", "values": {"formation_energy_eV_per_atom": -0.433, "energy_above_hull_meV_per_atom": 53, "cohesive_energy_eV_per_atom": 4.13, "band_gap_eV": 0.0, "states_at_fermi_level_per_eV_per_atom": 0.77, "unenhanced_sommerfeld_coefficient_mJ_per_K2_per_mol_of_atoms": 1.83, "density_g_per_cm3": 6.6, "volume_Å3_per_atom": 25.78, "magnetic_order": "none", "dimensions_of_bonding": 3, "is_polar": false, "nearest_neighbours_Å": {"La–Co": 2.25, "Co–Ga": 2.47}, "neighbours": {"La1": "3 Co (1 at 2.25 and 2 at 3.40 Å), 2 Ga at 3.21 Å and 6 La (2 at 3.49, 2 at 3.75 and 2 at 3.87 Å) [2 more Ga at 3.66 Å]", "La2": "2 Co at 3.03 and 3.45 Å, 5 Ga at 3.11 to 3.45 Å and 6 La at 3.39 to 4.01 Å", "Co": "7 La (1 at 2.25, 2 at 3.03 and 4 at 3.40 to 3.45 Å) and 2 Ga at 2.47 Å", "Ga": "1 Co at 2.47 Å, 1 Ga at 2.55 Å (Co–Ga–Ga 130°) and 6 La at 3.11 to 3.45 Å"}, "lowest_mixture_of_other_formulas": [{"formula": "La5Ga3", "space_group": "P4/ncc", "share_of_atoms": 0.615, "formation_energy_eV_per_atom": -0.557, "structure_is_from": "the Materials Project"}, {"formula": "LaGa", "space_group": "Cmcm", "share_of_atoms": 0.205, "formation_energy_eV_per_atom": -0.69, "structure_is_from": "the Materials Project"}, {"formula": "LaCo13", "space_group": "Fm-3c", "share_of_atoms": 0.179, "formation_energy_eV_per_atom": -0.012, "structure_is_from": "the Materials Project"}], "energy_above_that_mixture_meV_per_atom": 53}, "structure": {"cell": {"a": 10.157, "b": 9.672, "c": 6.507, "beta": 104.55}, "sites": [["La", "4e", 0, 0.065, 0.25], ["La", "8f", 0.1538, 0.3785, 1.0641], ["Co", "4e", 0, 0.8324, 0.25], ["Ga", "8f", 0.1552, 0.2941, 0.579]], "relaxed_in": "r²SCAN", "before_relaxation": {"source": "a calculated one from the Alexandria database", "space_group": "C2/c", "cell": {"a": 10.235, "b": 8.631, "c": 7.406, "beta": 104.77}, "sites": [["La", "4e", 0, 0.1001, 0.25], ["La", "8f", 0.1551, 0.4248, 0.9743], ["Co", "4e", 0, 0.7772, 0.25], ["Ga", "8f", 0.2006, 0.2263, 0.6411]]}}, "notes_on_the_results": {"notes": ["A learned potential took the first steps in at least one of the crystal's relaxations, and DFT finished the one that gave this structure. No distortion of lower symmetry was looked for, except any that an order of spins or orbitals brings, so the crystal may be unstable against one.", "The crystal's relaxation moved far from the starting structure.", "No lower state came from starting with parallel or opposed spins."]}, "run_times": {"relaxation_and_ground_state": ["The learned potential PET-OMat, first guess at the structure, which DFT may not use (12 atoms): 11 s on 4 vCPUs (AMD EPYC).", "r²SCAN single point, 3 runs (12 atoms): from 33 s (96 k-points, light settings) to 67 s (36 k-points, spin-polarised) on 4 vCPUs (Intel Xeon), summing to 2.5 min.", "r²SCAN single point, 24 runs: from 10 s (12 atoms, 96 k-points, spin-polarised, light settings) to 1.8 min (24 atoms, 48 k-points, spin-polarised, light settings) on 16 vCPUs, summing to 17 min.", "r²SCAN relaxation, 9 runs: from 18 s (12 atoms, 147 k-points, 2 steps) to 11 min (48 atoms, 40 k-points, spin-polarised, 16 steps) on 16 vCPUs, summing to 39 min.", "r²SCAN relaxation (24 atoms, 168 k-points, 3 steps): 11 min on 16 vCPUs (Intel Xeon).", "r²SCAN relaxation (12 atoms, 120 k-points, 5 steps): 90 s on 4 vCPUs (Intel Xeon).", "r²SCAN single point, 13 runs: from 34 s (12 atoms, 128 k-points, light settings) to 6.0 min (24 atoms, 60 k-points, spin-polarised, light settings) on 4 vCPUs (Intel Xeon), summing to 31 min.", "r²SCAN single point with band energies (12 atoms, 144 k-points, bands at 222 k-points): 4.8 min on 4 vCPUs (Intel Xeon).", "Together these used 21 vCPU-hours."]}}